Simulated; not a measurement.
{"formula": "Li6Ho(BO3)3", "space_group": "P2_1/c", "property": "elastic stiffness", "method": {"name": "r²SCAN, from the stresses under strains of about 1% with the atoms relaxed, at 0 K", "program": "our DFT code", "known_error": "In our tests of r²SCAN on semiconductors and insulators without moments, the bulk modulus was typically 6% from the measured one (167 crystals), and the shear modulus 4%, mostly too high (57)."}, "notes": ["The constants are the independent ones, in Voigt's notation, with x along a and y in the plane of a and b.", "The first three moduli are a polycrystal's, as Hill's means of Reuss's and Voigt's bounds, and they give the sound speeds and the Debye temperature. The hydrostatic bulk modulus is a single crystal's, in the limit of zero pressure. The minimum conductivity is Cahill's estimate of what vibrations alone would carry in the same solid fully disordered, at high temperature, and isn't the crystal's.", "An elastically stable crystal can still have unstable vibrations.", "With 4f held in the core, any softening from those electrons' order or their response to a strain is left out. In our tests on 19 such crystals of trivalent lanthanides, eight of them elements, the bulk modulus was typically 4% from the measured one.", "The remaining notes are on the crystal's structure and ground state.", "Ho is calculated as trivalent, with its 4f electrons held in the core, so their moment and levels are left out. Its PAW file is pslibrary's, regenerated with an added f projector that was set by agreement with VASP.", "The gap in r²SCAN is usually too narrow, but the 4f levels that are left out, above all Pr's and Tb's, can really lie inside a wide gap, and make the real one narrower still."], "values": {"bulk_modulus_GPa": 86.0, "shear_modulus_GPa": 44.5, "young_modulus_GPa": 114, "poisson_ratio": 0.28, "elastically_stable": true, "elastic_constants_GPa": {"C11": 160, "C12": 60.6, "C13": 49.1, "C22": 151, "C23": 56.8, "C33": 135, "C44": 51.5, "C55": 33.8, "C66": 50.8, "C15": 14.2, "C25": -4.8, "C35": 2.7, "C46": 7.9}, "density_g_per_cm3": 3.43, "hydrostatic_bulk_modulus_GPa": 85.5, "bulk_modulus_bounds_GPa": [85.5, 86.6], "shear_modulus_bounds_GPa": [43.1, 45.9], "universal_anisotropy_index": 0.34, "bulk_over_shear_modulus": 1.93, "young_moduli_along_x_y_z_GPa": [123, 113, 109], "linear_compressibilities_along_x_y_z_per_TPa": [3.67, 3.33, 4.7], "longitudinal_sound_speed_km_per_s": 6.51, "transverse_sound_speed_km_per_s": 3.6, "mean_sound_speed_km_per_s": 4.01, "debye_temperature_K": 559, "minimum_lattice_thermal_conductivity_W_per_m_K": 1.7}, "structure": {"cell": {"a": 7.144, "b": 16.285, "c": 6.611, "beta": 105.28}, "sites": [["Li", "4e", 0.0459, 0.03, 0.1705], ["Li", "4e", 0.0609, 0.7049, 0.0457], ["Li", "4e", 0.1936, 0.5347, 0.0557], ["Li", "4e", 0.2154, 0.2058, 0.8657], ["Li", "4e", 0.3643, 0.0531, 0.9166], ["Li", "4e", 0.4291, 0.0037, 0.3236], ["Ho", "4e", 0.4194, 0.6903, 0.8475], ["B", "4e", 0.0599, 0.6155, 0.6892], ["B", "4e", 0.2147, 0.1213, 0.5001], ["B", "4e", 0.4145, 0.6354, 0.3381], ["O", "4e", 0.0363, 0.0884, 0.4141], ["O", "4e", 0.0782, 0.6987, 0.7292], ["O", "4e", 0.1076, 0.0788, 0.9241], ["O", "4e", 0.2237, 0.5685, 0.7711], ["O", "4e", 0.2409, 0.2032, 0.5581], ["O", "4e", 0.3526, 0.6854, 0.1648], ["O", "4e", 0.3818, 0.0744, 0.5401], ["O", "4e", 0.4104, 0.5525, 0.3238], ["O", "4e", 0.491, 0.674, 0.5289]], "relaxed_in": "r²SCAN", "starting_structure": "a measured one from the Crystallography Open Database"}, "ground_state": {"method": "r²SCAN", "program": "our DFT code", "energy_above_hull_meV_per_atom": 2, "magnetic_order_without_4f_moments": "none"}, "run_times": {"this_property": ["Our DFT code, r²SCAN relaxation in a fixed cell for the elastic constants, 9 runs (76 atoms, 24 k-points): from 22 s (2 steps) to 1.8 min (6 steps) on 16 vCPUs, summing to 9.5 min."]}}